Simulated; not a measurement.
{"material": "amorphous SiO₂/largely crystalline HfO₂ with an oxide layer of 75% Sn and 25% C", "family": "dipole layers between amorphous silica and largely crystalline hafnia", "design": {"dopant": "C", "codopant": "Sn", "share": 75}, "added_cations_1e14_per_cm2": {"C": 1.81, "Sn": 5.44}, "method": "Learned potentials made this structure. NEP89 quenched the two films, and PET-MAD relaxed them, and then, with every mass set to 25 u, melted the middle of the stack at 5000 K, held it at 3200 K for 4.5 ps, cooled it to 1400 K in 9 ps and then to 100 K, and relaxed it. r²SCAN at 500 eV (PAW, Γ point, dipole correction) then relaxed it for up to 12 steps, towards 0.12 eV/Å. Atoms tagged 0 stayed where the potentials put them, and those tagged 2 moved as one body. The undoped stacks' and crystalline oxides' values were calculated beforehand in the DFT code, with the same PAW files. A threshold shift is the vacuum step of a blank, which is the same stack with a layer of HfO₂, less this stack's. In trials with C alone, no chain of bonds joined the silica to the hafnia in 12 of 16 cells. The shift of such a cell is that of two separate faces with the oxide between them, and not of a bonded gate stack. About half of the carbon was free CO₂.", "check_against_measurements": "This method missed its check: for six elements, differences between mean shifts were 0.32 V off, where 0.25 was allowed and predicting no change gives 0.44. That supports a large change's direction, and not its size. The other quantities are unchecked. No measured shift was compared for C. No measured shift was compared for Sn.", "limits": "There is no silicon channel, gate metal or fixed charge, and the layer was put at the interface by hand. The potentials have no explicit long-range electrostatics. PET-MAD's energies favour large dipoles more than r²SCAN's do, so it probably exaggerates differences between layers. The slab's free faces can set its gap. The melt's height is fixed by an assumed volume for each oxide, which the added thickness mostly repeats.", "note": "This is one small glass. Its step scatters from glass to glass by 0.6 to 1.2 V, depending on the layer, so only the mean of many is a prediction. A state's shares are as the DFT code divides it among the atoms, and another division would give other shares.", "zero_of_the_shifts": "The blank only adds HfO₂ to HfO₂, which should shift nothing, yet its vacuum step lies 0.26 ± 0.05 V from that of the stack with no layer, for an unknown cause. So the zero of these shifts is unsure by about that much, and those from the blank were mostly more negative than the measured ones. This layer's mean shift is negative from the blank and positive from the stack with no layer, so the calculation doesn't show which way it moves a threshold.", "threshold_shift_of_all_cells_V": {"mean": -0.036, "standard_error": 0.083, "cells": 109, "mean_from_the_stack_with_no_layer": 0.243}, "left_out_of_the_mean_because": "the gap was under 0.2 eV", "r2SCAN": {"vacuum_step_hafnia_less_silica_eV": -0.831, "slab_gap_eV": 0.013, "highest_filled_state_shares": {"O": 0.65, "Si": 0.02, "Hf": 0.01, "Sn": 0.32, "C": 0.0}, "lowest_empty_state_shares": {"O": 0.83, "Si": 0.01, "Hf": 0.03, "Sn": 0.13, "C": 0.0}, "threshold_shift_V": -0.435, "largest_force_left_eV_per_angstrom": 0.109, "dopants": {"C": {"effective_coordination_number": 2.79, "oxygen_bond_angstrom": 1.276, "share_of_its_oxygens_on_Si": 0.17, "share_of_its_oxygens_on_Hf": 0.33}, "Sn": {"effective_coordination_number": 4.74, "oxygen_bond_angstrom": 2.035, "share_of_its_oxygens_on_Si": 0.42, "share_of_its_oxygens_on_Hf": 0.46}}, "Si_O_Si_bridges": 42, "oxygens_on_one_Si": 12, "O_O_bonds": 0}, "structure_from_the_learned_potentials": {"cell_angstrom": [10.5, 10.5, 30.0], "elements": "O O Si O O O O O O Si Si O Si Si Si O O O Si O O O Si O O O Si Si O O Si O O O Si O Si O O Si O O O O O Si O Si O Si Si O O Si Si Si O O O O O Si O O O O Si Si O O O O Hf O O Hf Hf O O Hf O O O Hf O O O O O O O O O Hf O O O Hf Hf O O Hf O Hf O O Hf O Hf O Hf O O O Hf O Hf Hf O O O O O Hf Hf O Hf Hf Hf Hf O O O O O O Hf O O O O Hf O O O O O Sn O O Sn C O O C Sn O O Sn Sn O O Sn O O O O O", "tags": "011110111000001011111011111000010110111000100010011000110110111011010101211221211111222112112222112221111222212121111222221121121111112211222222111111111111111111111111", "positions_angstrom": [[4.499, 5.243, 8.315], [10.494, 1.017, 16.107], [6.722, 4.492, 11.629], [8.204, 6.379, 15.962], [9.946, 8.86, 12.16], [5.368, 9.921, 8.145], [5.755, 3.211, 11.71], [0.112, 10.312, 10.169], [9.181, 6.272, 11.348], [0.792, 3.009, 8.966], [7.914, 2.068, 6.691], [8.447, 5.785, 8.825], [2.76, 0.124, 5.951], [0.438, 2.083, 6.181], [8.644, 6.944, 9.961], [2.792, 8.955, 5.538], [0.602, 4.622, 10.942], [9.877, 7.932, 9.57], [9.627, 4.75, 11.634], [7.322, 7.786, 10.241], [1.635, 8.109, 10.868], [0.823, 3.657, 5.796], [8.394, 1.251, 13.346], [2.161, 2.915, 9.871], [3.555, 8.954, 12.466], [6.295, 3.144, 16.84], [10.017, 3.481, 14.468], [3.788, 9.513, 8.338], [1.086, 4.467, 8.247], [6.609, 2.054, 5.686], [2.963, 7.455, 6.368], [4.288, 7.351, 10.411], [4.731, 3.863, 6.061], [4.263, 9.834, 15.042], [4.503, 5.778, 9.896], [4.02, 1.155, 5.532], [2.154, 4.051, 11.049], [8.787, 4.359, 17.355], [6.885, 1.142, 12.775], [8.201, 5.135, 7.368], [9.337, 1.757, 5.938], [6.716, 5.608, 6.799], [7.838, 7.954, 13.402], [8.079, 3.522, 7.395], [2.84, 0.066, 7.57], [6.01, 0.874, 8.561], [3.203, 5.166, 10.587], [5.057, 2.26, 6.219], [9.622, 5.495, 6.597], [0.082, 1.18, 11.047], [5.73, 1.609, 11.712], [3.342, 8.028, 7.845], [1.396, 0.926, 5.491], [5.08, 5.308, 6.786], [3.204, 8.485, 10.964], [9.208, 8.826, 13.599], [7.493, 1.018, 7.882], [5.29, 7.69, 13.72], [8.231, 3.979, 11.199], [1.676, 6.366, 6.385], [2.551, 3.621, 12.535], [3.965, 8.599, 14.048], [10.198, 2.386, 9.989], [4.261, 6.503, 5.988], [3.476, 9.687, 9.913], [9.946, 4.402, 13.16], [0.707, 5.04, 6.735], [0.165, 8.787, 10.699], [0.707, 1.94, 7.763], [8.671, 2.513, 14.365], [5.08, 1.998, 7.832], [9.351, 1.343, 12.068], [8.982, 4.602, 22.97], [5.431, 10.004, 20.862], [1.257, 0.13, 14.464], [3.731, 2.015, 24.076], [7.231, 2.016, 24.078], [0.063, 4.466, 15.585], [5.48, 5.964, 24.451], [2.002, 9.009, 18.832], [2.065, 10.153, 20.632], [3.471, 7.614, 19.223], [7.049, 4.474, 19.129], [9.199, 8.693, 19.406], [0.227, 8.739, 22.694], [8.983, 3.16, 24.5], [3.73, 8.738, 22.691], [9.19, 6.769, 18.564], [4.012, 10.052, 18.695], [3.734, 6.016, 22.492], [0.157, 2.57, 18.957], [9.085, 10.088, 20.915], [7.225, 8.737, 22.693], [8.975, 9.851, 22.977], [7.228, 6.018, 22.492], [8.976, 0.716, 24.45], [1.928, 5.046, 20.799], [0.058, 6.075, 20.27], [5.478, 9.854, 22.98], [7.235, 3.488, 22.684], [1.98, 3.157, 24.494], [0.242, 1.021, 20.326], [2.243, 9.911, 16.948], [10.108, 5.956, 16.913], [7.301, 9.541, 19.064], [0.231, 6.018, 22.491], [5.483, 4.604, 22.969], [5.479, 0.719, 24.457], [0.227, 7.261, 24.08], [9.02, 4.749, 20.743], [3.729, 7.262, 24.08], [7.484, 1.825, 18.252], [8.975, 8.406, 24.505], [6.393, 6.901, 18.53], [3.793, 0.729, 16.573], [5.477, 4.881, 20.965], [7.121, 0.761, 20.303], [0.229, 2.015, 24.074], [1.978, 5.962, 24.447], [3.733, 3.486, 22.682], [1.979, 0.716, 24.447], [0.227, 0.767, 22.491], [2.673, 7.807, 14.624], [5.414, 8.585, 19.301], [7.225, 7.262, 24.081], [8.768, 7.372, 20.862], [2.065, 3.555, 19.033], [1.978, 9.849, 22.975], [7.14, 6.089, 20.384], [3.868, 5.931, 20.348], [3.661, 4.691, 18.859], [5.536, 1.926, 20.18], [2.106, 2.226, 20.584], [0.879, 7.659, 17.167], [3.736, 0.767, 22.493], [1.978, 8.405, 24.503], [3.785, 1.028, 20.176], [8.775, 1.976, 20.501], [7.226, 0.768, 22.494], [0.231, 3.487, 22.68], [5.476, 8.409, 24.509], [1.982, 4.601, 22.969], [8.979, 5.964, 24.449], [5.481, 3.162, 24.495], [5.955, 5.374, 10.483], [5.803, 1.008, 17.075], [5.62, 5.722, 15.87], [1.292, 8.805, 15.59], [5.522, 7.365, 20.83], [0.719, 7.888, 19.949], [6.396, 8.697, 11.803], [0.595, 1.094, 15.068], [10.122, 8.169, 14.744], [6.828, 5.278, 13.009], [6.517, 2.035, 17.373], [8.788, 3.386, 19.08], [0.122, 10.133, 18.845], [6.059, 1.067, 10.177], [6.775, 6.546, 14.5], [2.732, 1.784, 13.218], [3.293, 1.906, 15.098], [3.134, 1.942, 18.22], [6.89, 5.242, 17.274], [8.739, 10.326, 14.051], [0.682, 5.113, 18.516], [1.454, 1.136, 11.866], [0.696, 2.24, 14.329], [4.318, 1.108, 12.242]]}, "structure_after_r2SCAN": {"cell_angstrom": [10.5, 10.5, 30.0], "elements": "O O Si O O O O O O Si Si O Si Si Si O O O Si O O O Si O O O Si Si O O Si O O O Si O Si O O Si O O O O O Si O Si O Si Si O O Si Si Si O O O O O Si O O O O Si Si O O O O Hf O O Hf Hf O O Hf O O O Hf O O O O O O O O O Hf O O O Hf Hf O O Hf O Hf O O Hf O Hf O Hf O O O Hf O Hf Hf O O O O O Hf Hf O Hf Hf Hf Hf O O O O O O Hf O O O O Hf O O O O O Sn O O Sn C O O C Sn O O Sn Sn O O Sn O O O O O", "tags": "011110111000001011111011111000010110111000100010011000110110111011010101211221211111222112112222112221111222212121111222221121121111112211222222111111111111111111111111", "positions_angstrom": [[4.499, 5.243, 8.315], [10.268, 0.531, 15.925], [6.737, 4.288, 11.525], [7.991, 5.946, 15.837], [9.818, 8.712, 12.009], [5.368, 9.921, 8.145], [5.766, 3.027, 11.691], [0.01, 10.227, 10.007], [9.131, 6.125, 11.366], [0.792, 3.009, 8.966], [7.914, 2.068, 6.691], [8.447, 5.785, 8.825], [2.76, 0.124, 5.951], [0.438, 2.083, 6.181], [8.627, 6.861, 9.999], [2.792, 8.955, 5.538], [0.604, 4.606, 10.883], [9.833, 7.815, 9.515], [9.592, 4.572, 11.518], [7.282, 7.714, 10.269], [1.583, 8.071, 10.782], [0.823, 3.657, 5.796], [8.223, 0.932, 13.188], [2.158, 2.866, 9.865], [3.518, 8.814, 12.415], [5.995, 2.581, 16.629], [9.87, 3.057, 14.289], [3.788, 9.513, 8.338], [1.086, 4.467, 8.247], [6.609, 2.054, 5.686], [2.963, 7.455, 6.368], [4.286, 7.28, 10.408], [4.731, 3.863, 6.061], [4.17, 9.275, 15.043], [4.484, 5.684, 9.898], [4.02, 1.155, 5.532], [2.125, 3.975, 11.06], [8.49, 3.773, 17.122], [6.683, 0.772, 12.71], [8.201, 5.135, 7.368], [9.337, 1.757, 5.938], [6.716, 5.608, 6.799], [7.626, 7.73, 13.257], [8.079, 3.522, 7.395], [2.84, 0.066, 7.57], [6.01, 0.874, 8.561], [3.224, 5.076, 10.658], [5.057, 2.26, 6.219], [9.622, 5.495, 6.597], [-0.058, 1.064, 10.931], [5.602, 1.438, 11.671], [3.342, 8.028, 7.845], [1.396, 0.926, 5.491], [5.08, 5.308, 6.786], [3.144, 8.414, 10.893], [9.049, 8.557, 13.412], [7.493, 1.018, 7.882], [5.13, 7.273, 13.488], [8.21, 3.846, 10.968], [1.676, 6.366, 6.385], [2.426, 3.47, 12.547], [3.802, 8.193, 13.935], [10.174, 2.371, 9.976], [4.261, 6.503, 5.988], [3.475, 9.643, 9.916], [9.893, 3.96, 12.969], [0.707, 5.04, 6.735], [0.106, 8.729, 10.587], [0.707, 1.94, 7.763], [8.484, 2.178, 14.215], [5.08, 1.998, 7.832], [9.131, 1.092, 11.878], [8.689, 3.9, 22.733], [5.15, 9.334, 20.625], [1.048, -0.344, 14.288], [3.438, 1.314, 23.839], [6.938, 1.314, 23.841], [-0.137, 4.025, 15.44], [5.187, 5.263, 24.214], [1.72, 8.396, 18.612], [1.772, 9.498, 20.404], [3.179, 6.988, 19.0], [6.782, 3.852, 18.898], [8.927, 8.091, 19.168], [-0.066, 8.037, 22.457], [8.69, 2.458, 24.263], [3.437, 8.036, 22.454], [8.82, 6.115, 18.439], [3.734, 9.438, 18.484], [3.442, 5.314, 22.255], [-0.127, 1.944, 18.734], [8.781, 9.436, 20.671], [6.932, 8.035, 22.456], [8.682, 9.149, 22.74], [6.936, 5.316, 22.255], [8.683, 0.014, 24.213], [1.65, 4.391, 20.568], [-0.218, 5.456, 20.113], [5.185, 9.152, 22.743], [6.942, 2.786, 22.447], [1.687, 2.456, 24.257], [-0.045, 0.386, 20.121], [1.972, 9.346, 16.757], [9.846, 5.42, 16.791], [7.015, 8.893, 18.829], [-0.062, 5.317, 22.254], [5.19, 3.902, 22.732], [5.186, 0.018, 24.22], [-0.066, 6.559, 23.843], [8.73, 4.11, 20.502], [3.436, 6.56, 23.843], [7.212, 1.27, 18.051], [8.682, 7.704, 24.268], [6.054, 6.246, 18.285], [3.53, 0.196, 16.466], [5.224, 4.25, 20.668], [6.847, 0.108, 20.092], [-0.064, 1.313, 23.837], [1.685, 5.26, 24.21], [3.44, 2.784, 22.445], [1.686, 0.014, 24.21], [-0.066, 0.066, 22.254], [2.475, 7.369, 14.344], [5.115, 7.953, 19.056], [6.932, 6.56, 23.844], [8.505, 6.762, 20.672], [1.754, 2.934, 18.863], [1.685, 9.148, 22.738], [6.901, 5.481, 20.151], [3.566, 5.308, 20.097], [3.359, 4.076, 18.62], [5.246, 1.272, 20.038], [1.787, 1.58, 20.401], [0.586, 7.111, 16.924], [3.444, 0.066, 22.256], [1.686, 7.703, 24.266], [3.482, 0.378, 20.014], [8.495, 1.332, 20.276], [6.933, 0.066, 22.257], [-0.062, 2.786, 22.443], [5.183, 7.707, 24.272], [1.69, 3.9, 22.732], [8.686, 5.262, 24.212], [5.188, 2.46, 24.258], [5.923, 5.275, 10.508], [5.525, 0.448, 16.938], [5.417, 5.216, 15.571], [1.066, 8.293, 15.364], [5.251, 6.72, 20.601], [0.423, 7.247, 19.683], [6.191, 8.317, 11.807], [0.399, 0.607, 14.906], [9.892, 7.758, 14.504], [6.979, 4.979, 12.937], [6.235, 1.481, 17.19], [8.524, 2.756, 18.854], [-0.166, 9.519, 18.619], [6.014, 0.944, 10.168], [6.648, 6.194, 14.391], [2.551, 1.598, 13.131], [3.098, 1.41, 14.998], [2.86, 1.338, 18.086], [6.593, 4.648, 17.036], [8.595, 10.032, 13.909], [0.378, 4.511, 18.338], [1.294, 0.96, 11.771], [0.529, 1.804, 14.206], [4.151, 1.01, 12.135]]}, "run_times": ["melt and quench of 2 cells with the learned potential PET-MAD, 64 runs (168 atoms): 2,251 to 5,944 s each on 4 vCPUs (AMD EPYC, Intel Xeon).", "r²SCAN relaxation, 119 runs (168 atoms): 182 to 920 s each on 16 vCPUs (AMD EPYC, Intel Xeon).", "HSE06 single point, 4 runs (168 atoms): 528 to 928 s each on 16 vCPUs (AMD EPYC, Intel Xeon)."]}